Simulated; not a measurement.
{"formula": "NaSi", "space_group": "C2/c", "property": "lattice thermal conductivity", "of": {"temperature_K": 300}, "method": {"name": "the phonons' Boltzmann equation with three-phonon, four-phonon and isotope scattering, and wave-like tunnelling between branches, on forces from r²SCAN", "program": "The DFT code, phono3py 4.13 and FourPhonon 1.3, with our own scripts for the force constants", "known_error": "In our test of r²SCAN near 300 K on 7 crystals with such strongly damped phonons, it was typically a factor of 1.4 from the measured value, and mostly too low."}, "notes": ["The conductivity is a mean over directions, for the perfect lattice as it is at 0 K, whether or not that survives to this temperature.", "The force constants were fitted to the forces in 86 randomly displaced supercells, with Born charges found by perturbation theory with r²SCAN.", "The strongest bonds set the cubic forces' share, which says little of a loosely held atom.", "The carriers' medians are weighted by the heat that each mode carries, and that of the free path needn't be the product of the other two. These medians follow whichever modes still carry the heat, so more scattering can raise them.", "Branches are counted from the lowest at each wavevector.", "The phonons' mesh has 450 wavevectors, and a listed mode's share of the heat is that of all its equivalent wavevectors together. The modes nearest Γ also stand for the longer waves that the mesh misses, so their shares, and those of the lowest frequencies, depend on the mesh. The four-phonon rates are sampled at random, so the lifetime and share of a mode that is scattered mostly that way can be far off.", "Tunnelling between branches is in the conductivity, and is left out of the shares of the heat and of the medians.", "An element's sites are numbered in the order in which the structure lists them.", "Wavevectors q are in the reciprocal axes of the conventional cell.", "The remaining notes are on the crystal's structure and ground state.", "The gap in r²SCAN is typically 20 to 30% too narrow, by our tests."], "caution": "Some of these results are doubtful; see the notes after them.", "structure": {"cell": {"a": 12.094, "b": 6.429, "c": 11.061, "beta": 118.25}, "sites": [["Na", "8f", 0.1455, 0.1643, 0.1439], ["Na", "8f", 0.1348, 0.4093, 0.4563], ["Si", "8f", 0.0644, 0.3027, 0.6912], ["Si", "8f", 0.0951, 0.0444, 0.8583]], "relaxed_in": "r²SCAN", "starting_structure": "a calculated one from the Materials Project"}, "values": {"conductivity_W_per_m_K": 0.72, "conductivity_by_axis_W_per_m_K": {"a": 0.74, "b": 0.57, "c": 0.73}, "principal_conductivities_W_per_m_K": [0.57, 0.66, 0.94], "isotopically_pure_conductivity_W_per_m_K": 0.72, "conductivity_in_100_nm_grains_W_per_m_K": 0.68, "conductivity_by_axis_within_one_100_nm_grain_W_per_m_K": {"a": 0.68, "b": 0.55, "c": 0.68}, "frequency_below_which_heat_is_carried_in_100_nm_grains_cm-1": {"50%": 42, "90%": 136}, "percent_of_heat_by_the_lowest_three_branches_in_100_nm_grains": 63, "lattice_thermal_diffusivity_mm2_per_s": 0.45, "isochoric_heat_capacity_MJ_per_m3_K": 1.6, "heat_carriers": {"median_free_path_nm": 6.5, "median_speed_km_per_s": 2.4, "median_lifetime_ps": 2.4, "percent_of_heat_capacity_that_carries_half_the_heat": 0.54}, "frequency_below_which_heat_is_carried_cm-1": {"50%": 39, "90%": 130}, "percent_of_heat_by_frequency_cm-1": {"0 to 20": 9, "20 to 40": 41, "40 to 60": 18, "60 to 80": 9, "80 to 100": 6, "100 to 120": 5, "120 to 140": 4, "140 to 160": 3, "over 160": 5}, "percent_of_heat_by_branch": {"1": 17, "2": 29, "3": 21, "4": 3, "5": 4, "6": 1, "7 to 48": 25}, "modes_that_carry_the_most_heat": [{"branch": 2, "at": "q = (1/5, 0, −1/5)", "equivalent_wavevectors": 2, "frequency_cm-1": 20, "speed_km_per_s": 3.7, "lifetime_ps": 13, "percent_of_heat": 4.1}, {"branch": 3, "at": "q = (0, 0, 1/5)", "equivalent_wavevectors": 2, "frequency_cm-1": 34, "speed_km_per_s": 4.8, "lifetime_ps": 6.4, "percent_of_heat": 3.4}, {"branch": 2, "at": "q = (1/5, 1/9, −1/5)", "equivalent_wavevectors": 4, "frequency_cm-1": 26, "speed_km_per_s": 3.5, "lifetime_ps": 7.0, "percent_of_heat": 3.4}, {"branch": 3, "at": "q = (1/5, 1/9, 0)", "equivalent_wavevectors": 4, "frequency_cm-1": 42, "speed_km_per_s": 4.9, "lifetime_ps": 3.7, "percent_of_heat": 3.3}, {"branch": 3, "at": "q = (0, 1/9, 1/5)", "equivalent_wavevectors": 4, "frequency_cm-1": 43, "speed_km_per_s": 4.4, "lifetime_ps": 3.0, "percent_of_heat": 2.3}, {"branch": 2, "at": "q = (0, 1/9, 0)", "equivalent_wavevectors": 2, "frequency_cm-1": 17, "speed_km_per_s": 2.9, "lifetime_ps": 13, "percent_of_heat": 2.3}, {"branch": 1, "at": "q = (0, 0, 1/5)", "equivalent_wavevectors": 2, "frequency_cm-1": 20, "speed_km_per_s": 3.5, "lifetime_ps": 7.0, "percent_of_heat": 2.1}, {"branch": 3, "at": "q = (0, 1/9, 0)", "equivalent_wavevectors": 2, "frequency_cm-1": 21, "speed_km_per_s": 3.6, "lifetime_ps": 7.2, "percent_of_heat": 2.0}], "heat_capacity_weighted_anharmonic_linewidth_percent_of_frequency": 8.0, "cubic_forces_at_classical_thermal_displacements_percent_of_harmonic": 23, "four_phonon_percent_of_heat_carrying_phonons_scattering": 24, "tunnelling_percent_of_conductivity": 46}, "ground_state": {"method": "r²SCAN", "program": "dft", "energy_above_hull_meV_per_atom": 0, "magnetic_order": "none"}, "notes_on_the_results": {"notes": ["The direction of the lowest principal value lies along b.", "The conductivity would be 21% higher without four-phonon scattering, and unchanged in the relaxation-time approximation.", "Our own correction for the longest sound waves, which phono3py's mesh samples poorly, gives 9% of the conductivity.", "The grains' walls are taken to scatter every phonon. The conductivity in grains includes 0.33 W/(m K) of tunnelling, which was calculated again with the walls' scattering added to the modes' widths. The values by axis within one grain include tunnelling.", "Tunnelling isn't calculated again for the mean values without four-phonon scattering and with one isotope of each element, but is held at 0.33 W/(m K).", "By the fitted force constants, the lowest optical mode at Γ is 59 cm⁻¹, with 73% of its kinetic energy on Na (44% on Na1 and 29% on Na2) and 27% on Si (17% on Si2 and 10% on Si1); and the lowest mode of the waves that double the cell, at the zone-boundary point q = (1, 0, 0), is 16 cm⁻¹, with 56% of its kinetic energy on Si (28% on Si2 and 27% on Si1) and 44% on Na (29% on Na2 and 15% on Na1). Under 40 cm⁻¹ the fit can be off by tens of cm⁻¹, and can hide a weak instability. A mode can be low because its atoms are heavy, so these shares needn't show which atom is held most loosely.", "At 300 K its phonons are strongly damped. Heat then also shifts their frequencies, which is left out, and can change the value by a third or more.", "In its harmonic spectrum, by frozen waves, a mode at Γ or on the zone's boundary is too soft, beside the calculation's noise, to be sure of its frequency or that it's real.", "The remaining notes are on the crystal's structure and ground state.", "The crystal's relaxation moved far from the starting structure."]}, "run_times": {"this_property": ["Drawing of randomly displaced supercells: 2 s on 4 vCPUs (AMD EPYC).", "r²SCAN single point, 90 runs: from 5 s (48 atoms, 6 k-points) to 32 s (48 atoms, 24 k-points) on 16 vCPUs, summing to 19 min.", "r²SCAN DFPT permittivity and Born charges with their ground state (16 atoms, 48 k-points, further k-points of its own for the field's response): 33 s on 16 vCPUs (AMD EPYC).", "phono3py and FourPhonon, phonon Boltzmann transport with three-phonon scattering and randomly sampled four-phonon processes, after a fit of force constants to given forces (16 atoms, 450 three-phonon q-points): 6.1 min on 16 vCPUs (AMD EPYC).", "Together these used 6.9 vCPU-hours."]}}